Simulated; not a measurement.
{"formula": "NaCa2PuTe4", "space_group": "P2/m", "property": "band gap", "method": {"name": "HSE06, without phonons or spin–orbit coupling", "program": "dft", "known_error": "We have no test on such magnets, and in our tests on four magnetic dioxides of actinides HSE06 missed the measured gap by 0.3 eV on average."}, "notes": ["Whether the gap is direct is judged in the zone of the magnetic cell, which is twice as large as the crystal's primitive cell and folds its bands.", "Spin–orbit coupling, which is left out, splits a partly filled f shell, and may change this gap markedly.", "The remaining notes are on the crystal's structure and ground state.", "A partly filled 5f shell has several states in r²SCAN, and a calculation can end in one that is up to 0.1 eV per atom above the lowest, with another gap and another ranking of the magnetic orders.", "r²SCAN+rVV10 can choose the wrong magnetic order, or give one to a crystal that really has none."], "caution": "The crystal's structure or ground state is in some doubt; see the notes after the results.", "structure": {"cell": {"a": 7.727, "b": 4.521, "c": 7.742, "beta": 109.03}, "sites": [["Na", "1a", 0, 0, 0], ["Ca", "1e", 0.5, 0.5, 0], ["Ca", "1g", 0.5, 0, 0.5], ["Pu", "1f", 0, 0.5, 0.5], ["Te", "2m", 0.2474, 0, 0.7473], ["Te", "2n", 0.2518, 0.5, 0.2559]], "relaxed_in": "r²SCAN+rVV10", "starting_structure": "a calculated one from the Alexandria database"}, "values": {"band_gap_eV": 1.53, "gap_type": "direct", "least_direct_gap_eV": 1.53, "band_gap_with_spin_orbit_eV": null}, "ground_state": {"method": "r²SCAN+rVV10", "program": "dft", "energy_above_hull_meV_per_atom": 26, "band_gap_eV": 0.52, "band_gap_with_spin_orbit_eV": 0.62, "magnetic_order": "antiferromagnetic"}, "notes_on_the_results": {"notes": ["HSE06 with spin–orbit coupling isn't set up here for magnets. The change that the coupling makes in r²SCAN+rVV10 would leave a gap of 1.63 eV, but what it does to this partly filled shell there needn't hold in HSE06.", "The remaining notes are on the crystal's structure and ground state.", "The ground state's moments on plutonium are the spins alone, without the orbital moments that spin–orbit coupling brings. The real moments on plutonium, and their order, may be quite different, or they may vanish."]}, "run_times": {"this_property": ["HSE06 single point with band energies (16 atoms, 18 k-points, bands at 6 k-points, spin-polarised): 19 min on 16 vCPUs (Intel Xeon).", "HSE06 single point with band energies (16 atoms, 18 k-points, bands at 6 k-points, spin-polarised): 22 min on 32 vCPUs (Intel Xeon).", "PBEsol+U single point, 2 runs (16 atoms, 6 k-points, spin-polarised): 24 to 49 s each on 4 vCPUs (Intel Xeon).", "PBEsol+U search for the lowest filling of the orbitals (16 atoms, 6 k-points, spin-polarised, light settings): 6.2 min on 4 vCPUs (Intel Xeon).", "Together these used 17 vCPU-hours."]}}